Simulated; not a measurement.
{"formula": "Nb2Pd4Pt", "space_group": "C2/m", "property": "orbital make-up of the electronic states", "method": {"name": "r²SCAN, with Löwdin's projections of the states", "program": "our DFT code", "known_error": "In our tests on 61 crystals, our DFT code and VASP agreed within 0.05 eV on a centre and 1 point on a share nine times in ten, but another choice of orbitals often changes a share by 10 to 60% of itself, and typically moves a centre by 0.1 eV, or by 0.3 for an early metal's d and 0.7 for a metal's p."}, "notes": ["Our DFT code projects the states on free atoms' orbitals, made orthogonal by Löwdin's method, and our own script averages over energy, so counts and shares are approximate.", "A shell's centre is the mean energy of the middle 80% of its filled states, over all its element's atoms, and its marks are the means around their 10% and 90% points. Its count includes its share of the bonds, so a formally empty shell has one too.", "Energies are from the Fermi level, and states are counted down to −12 eV, or −17 for Nb 4d. A shell may have gaps between its marks, so its centre is a mean and needn't be a level. Weight in a distant band can pull a mark far out, and the centre too.", "Densities of states are of both spins, and are converged to about 5%, except beside narrow peaks and in dips. Those at the Fermi level are averaged over about 0.1 eV, so beside a steep edge they take in its tail.", "The rest of the states lies in shells that aren't named, such as most elements' outer s, or in no orbital, as between the atoms. Most metals' empty p shells aren't projected on, so their neighbours' counts and shares take in part of that weight.", "These states are calculated without spin–orbit coupling, which would split Pt 5d."], "structure": {"cell": {"a": 9.003, "b": 3.832, "c": 6.35, "beta": 96.39}, "sites": [["Nb", "4i", 0.4233, 0, 0.2728], ["Pd", "4i", 0.1382, 0, 0.4304], ["Pd", "4i", 0.286, 0, 0.8569], ["Pt", "2a", 0, 0, 0]], "relaxed_in": "r²SCAN", "starting_structure": "a calculated one from the Alexandria database"}, "values": {"filled_shells": {"Nb 4d": {"electrons_per_atom": 4.0, "centre_eV": -3.05, "lower_mark_eV": -5.7, "upper_mark_eV": -0.5}, "Pd 4d": {"electrons_per_atom": 9.2, "centre_eV": -3.58, "lower_mark_eV": -5.5, "upper_mark_eV": -1.7}, "Pt 5d": {"electrons_per_atom": 8.9, "centre_eV": -3.94, "lower_mark_eV": -5.8, "upper_mark_eV": -1.4}}, "states_at_the_fermi_level_per_eV_per_atom": 0.76, "mean_states_per_eV_per_atom_in_ranges_from_the_fermi_level": {"−1.5 to 0 eV": 0.69, "−0.3 to 0 eV": 0.54, "0 to 0.3 eV": 0.79, "0 to 1.5 eV": 0.79}, "shares_at_the_fermi_level_percent": {"Nb 4d": 54, "Pd 4d": 23, "Pt 5d": 7, "the rest": 16}, "states_at_the_fermi_level_per_eV_per_atom_of_its_element": {"Nb 4d": 1.43, "Pd 4d": 0.31, "Pt 5d": 0.36}}, "ground_state": {"method": "r²SCAN", "program": "our DFT code", "energy_above_hull_meV_per_atom": 63, "magnetic_order": "none"}, "notes_on_the_results": {"notes": ["Within 1.5 eV of the Fermi level the density of states, per eV and atom and averaged over about 0.1 eV, is highest (1.19) at −1.20 eV. Within 1.5 eV of the Fermi level it is lowest (0.32) at −0.35 eV."]}, "run_times": {"this_property": ["Our DFT code, r²SCAN single point with density of states (7 atoms, 600 k-points, 3,971-point k-mesh for the density of states): 49 s on 16 vCPUs (Intel Xeon)."]}}